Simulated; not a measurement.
{"formula": "GdAlO3", "space_group": "Pnma", "property": "the elastic constants, and the bulk, shear and Young's moduli", "method": {"name": "small strains, starting from the crystal as relaxed in vdW-DF2", "program": "VASP 6.6.1", "run_in": "vdW-DF2", "as_run": ["VASP strained the relaxed crystal, in vdW-DF2."], "in_general": "The cell is strained slightly along each independent direction, its atoms are relaxed, and the elastic constants are read from the stresses, in the ground state's own method and magnetic order. The moduli are Hill's means for a dense polycrystal at 0 K. They say how a perfect crystal gives at first, and nothing of when it yields or breaks. Our DFT code, VASP or ABINIT gives the forces and stresses, and our own scripts fit the constants to them. Outside our DFT code they also relax the atoms, and they correct VASP's stress for its cutoff."}, "notes": ["VASP strained the relaxed crystal, in vdW-DF2."], "values": {"bulk_modulus_in_GPa": 172, "shear_modulus_in_GPa": 102, "Young's_modulus_in_GPa": 256}, "structure": {"cell": {"a": 5.447, "b": 7.618, "c": 5.363}, "sites": [["Gd", "4c", 0.0423, 0.25, 0.4909], ["Al", "4a", 0, 0, 0], ["O", "4c", 0.4822, 0.25, 0.5765], ["O", "8d", 0.2123, 0.5405, 0.7125]], "relaxed_in": "vdW-DF2", "starting_structure": "a measured one from the Crystallography Open Database"}, "notes_on_the_results": {"notes": ["Elastic constants in GPa (atoms relaxed under strains of about 1%, x along a and y in the plane of a and b): C₁₁ = 259, C₁₂ = 115, C₁₃ = 96.0, C₂₂ = 284, C₂₃ = 130, C₃₃ = 336, C₄₄ = 127, C₅₅ = 80.3, C₆₆ = 141.", "A polycrystal, by Hill's mean: bulk modulus 172 GPa, shear modulus 102 GPa, Young's modulus 256 GPa, Poisson's ratio 0.25."]}, "run_times": {"this_calculation": ["The learned potential PET-OMat, finite-difference Hessian to precondition DFT's relaxation, 7 runs (20 atoms): 11 to 13 s each on 4 vCPUs (AMD EPYC), summing to 81 s.", "VASP, vdW-DF2 relaxation in a fixed cell for the elastic constants, 7 runs (20 atoms, 90 k-points, spin-polarised): from 5.5 min (2 steps) to 18 min (4 steps) on 32 vCPUs (AMD EPYC), summing to 81 min.", "Together these used 43 vCPU-hours."]}}